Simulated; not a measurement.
{"formula": "Pt2SbAs", "space_group": "P3m1", "property": "orbital make-up of the electronic states", "method": {"name": "r²SCAN, with Löwdin's projections of the states", "program": "our DFT code", "known_error": "In our tests on 61 crystals, our DFT code and VASP agreed within 0.05 eV on a centre and 1 point on a share nine times in ten, but another choice of orbitals often changes a share by 10 to 60% of itself, and typically moves a centre by 0.1 eV, or by 0.3 for an early metal's d and 0.7 for a metal's p."}, "notes": ["Our DFT code projects the states on free atoms' orbitals, made orthogonal by Löwdin's method, and our own script averages over energy, so counts and shares are approximate.", "A shell's centre is the mean energy of the middle 80% of its filled states, over all its element's atoms, and its marks are the means around their 10% and 90% points. Its count includes its share of the bonds, so a formally empty shell has one too.", "Energies are from the Fermi level, and states are counted down to −12 eV, or −17 for Sb 5s, Sb 5p, As 4s and As 4p. A shell may have gaps between its marks, so its centre is a mean and needn't be a level. Weight in a distant band can pull a mark far out, and the centre too.", "Densities of states are of both spins, and are converged to about 5%, except beside narrow peaks and in dips. Those at the Fermi level are averaged over about 0.1 eV, so beside a steep edge they take in its tail.", "The rest of the states lies in shells that aren't named, such as most elements' outer s, or in no orbital, as between the atoms. Most metals' empty p shells aren't projected on, so their neighbours' counts and shares take in part of that weight.", "These states are calculated without spin–orbit coupling, which would split Pt 5d and Sb 5p."], "structure": {"cell": {"a": 3.961, "c": 6.316}, "sites": [["Pt", "1a", 0, 0, 0], ["Pt", "1b", "1/3", "2/3", 0.2501], ["Sb", "1c", "2/3", "1/3", 0.4361], ["As", "1c", "2/3", "1/3", 0.8672]], "relaxed_in": "r²SCAN", "starting_structure": "a calculated one from the Alexandria database"}, "values": {"filled_shells": {"Pt 5d": {"electrons_per_atom": 8.9, "centre_eV": -3.49, "lower_mark_eV": -5.6, "upper_mark_eV": -1.8}, "Sb 5s": {"electrons_per_atom": 1.7, "centre_eV": -9.5, "lower_mark_eV": -11.8, "upper_mark_eV": -3.0}, "Sb 5p": {"electrons_per_atom": 3.1, "centre_eV": -3.68, "lower_mark_eV": -6.8, "upper_mark_eV": -0.6}, "As 4s": {"electrons_per_atom": 1.7, "centre_eV": -11.45, "lower_mark_eV": -12.7, "upper_mark_eV": -4.5}, "As 4p": {"electrons_per_atom": 3.4, "centre_eV": -4.0, "lower_mark_eV": -6.6, "upper_mark_eV": -0.7}}, "states_at_the_fermi_level_per_eV_per_atom": 0.37, "mean_states_per_eV_per_atom_in_ranges_from_the_fermi_level": {"−1.5 to 0 eV": 0.46, "−0.3 to 0 eV": 0.44, "0 to 0.3 eV": 0.33, "0 to 1.5 eV": 0.33}, "shares_at_the_fermi_level_percent": {"Sb 5p": 29, "Pt 5d": 28, "As 4p": 25, "As 4s": 3, "Sb 5s": 3, "the rest": 12}, "states_at_the_fermi_level_per_eV_per_atom_of_its_element": {"Pt 5d": 0.21, "Sb 5s": 0.04, "Sb 5p": 0.42, "As 4s": 0.05, "As 4p": 0.38}}, "ground_state": {"method": "r²SCAN", "program": "our DFT code", "energy_above_hull_meV_per_atom": 95, "magnetic_order": "none"}, "notes_on_the_results": {"notes": ["Within 1.5 eV of the Fermi level the density of states, per eV and atom and averaged over about 0.1 eV, is highest (0.59) at the lower end of that range. Within 1.5 eV of the Fermi level it is lowest (0.29) at +0.75 eV."]}, "run_times": {"this_property": ["Our DFT code, r²SCAN single point with density of states (4 atoms, 600 k-points, 3,971-point k-mesh for the density of states): 37 s on 4 vCPUs (AMD EPYC)."]}}